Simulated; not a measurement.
{"formula": "SrPb2O2Br2", "space_group": "C2/m", "property": "spin–orbit splittings at the band edges", "method": {"name": "r²SCAN with spin–orbit coupling", "program": "dft", "known_error": "In our tests on 11 semiconductors with no atom heavier than tellurium, r²SCAN's split-off energies were typically 5% under the measured ones (in Carrier and Wei, arXiv:cond-mat/0403409), while its gaps are usually too narrow, and its spin splittings have had only one test against measurement (Sakano et al., arXiv:1205.3005)."}, "notes": ["The bands, and so the gap, were made self-consistent with spin–orbit coupling, with no atom moved.", "The crystal has an inversion, which with time reversal keeps every level twofold, so no band's spins are split.", "Coordinates of k are in the reciprocal axes of the conventional cell.", "The remaining notes are on the crystal's structure and ground state.", "The gap in r²SCAN+rVV10 is typically 20 to 30% too narrow, by our tests.", "With spin–orbit coupling a gap in r²SCAN+rVV10 is usually too narrow, so it needn't be nearer the real one than the gap without."], "structure": {"cell": {"a": 13.413, "b": 3.963, "c": 8.385, "beta": 127.38}, "sites": [["Sr", "2a", 0, 0, 0], ["Pb", "4i", 0.1775, 0, 0.7768], ["O", "4i", 0.2039, 0, 0.0699], ["Br", "4i", 0.4237, 0, 0.6727]], "relaxed_in": "r²SCAN+rVV10", "starting_structure": "a calculated one from the Alexandria database"}, "values": {"r²SCAN_gap_without_the_coupling_eV": 2.82, "r²SCAN_gap_with_the_coupling_eV": 2.71, "valence_top_at": "Γ", "conduction_bottom_at": "near k = (0.96, 0, −0.31)", "valence_spin_splitting_meV": 0, "valence_spin_splitting_coefficient_α_eV_Å": 0, "conduction_spin_splitting_meV": 0, "conduction_spin_splitting_coefficient_α_eV_Å": 0}, "ground_state": {"method": "r²SCAN+rVV10", "program": "dft", "energy_above_hull_meV_per_atom": 21, "magnetic_order": "none"}, "notes_on_the_results": {"notes": ["Without the coupling, neither edge is a threefold level that lies clear of the other bands, so no split-off energy is given."]}, "run_times": {"this_property": ["r²SCAN single point, 2 runs (7 atoms): 8 s (60 k-points) and 8 s (240 k-points) on 4 vCPUs.", "r²SCAN single point with band energies, 3 runs (7 atoms, 60 k-points): from 4 s (bands at 27 k-points) to 19 s (bands at 106 k-points) on 4 vCPUs, summing to 27 s.", "r²SCAN+SOC single point with band energies (7 atoms, 60 k-points, with a search for the band edges over many further k-points): 8 s on 16 vCPUs (Intel Xeon).", "Together these used 5.0 vCPU-minutes."]}}